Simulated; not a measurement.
{"material": "amorphous Y₁O₁.₀₉N₀.₂₇ on monolayer WSe₂", "family": "amorphous insulators on monolayer channels", "design": {"channel": "WSe2", "host": "Y", "guest": null, "share": 0.4, "nitrogen": 0.2}, "what": "one periodic stack of amorphous Y₁O₁.₀₉N₀.₂₇ and monolayer WSe₂, with two interfaces", "formula": "W12Y50H8N14O58Se24", "method": "A stack is periodic, with one perfect trigonal prismatic sheet of 12 formula units between the two faces of a film of the insulator. The film was melted and quenched alone by the learned potential PET-MAD, with every mass set to 25 u, and four hydrogens on each face, which extra anions balance (two H₂O in an oxide). Restraints kept it within 21 Å, the anions apart, and each hydrogen on an anion near its face. That potential, with D3's dispersion, laid the sheet on the film and set the stack's height. Then r²SCAN+rVV10 relaxed its atoms for up to about eight steps at Γ, and r²SCAN at one other k-point lined up the sheet and the film's middle by the potentials at their atoms. The insulator's edges are medians over 6 cells of the glass alone, which PET-MAD quenched and r²SCAN relaxed. They are from PBE0 with 1/ε∞ of exact exchange, in one snapshot of PET-MAD's zero-point and 300 K vibrations. The sheet is cut from the 2H crystal, as r²SCAN+rVV10 relaxes that. Its edges are the free sheet's in HSE06, each moved as spin–orbit coupling moves r²SCAN's. The code is our DFT code, but for the crystal, the spin–orbit shifts and the glass's ε∞, which are VASP's.", "check_against_measurements": {"summary": "This method failed its check, against 20 barriers for holes by photoemission on MoS₂ and WS₂ of one or more layers. A change of insulator was 1.31 eV off (root mean square), where 0.5 was allowed and predicting no change gives 1.28. The values were 1.0 eV off, and the worst, one each of TiO₂ and ZnO, 2.5 eV. Three changes of channel on silica were 0.95 eV off, against 0.57. Six conduction edges by internal photoemission were from 0.4 eV too low to 1.4 eV too high. These figures are from before hydrogen was tethered to the anions in the melt. The channel's gap, which the barrier for electrons subtracts, is unchecked, as are the density, the permittivity and the bonds.", "properties": {}}, "caveats": ["The barriers rest on the dipoles of the film's faces, which the potential and the assumed amount of hydrogen set, and the standard errors leave that out. The potential feels no long-range field, and nothing keeps a film unpolarised. So a stack's barriers are for the film's middle, between faces whose own can differ by 2 eV. An insulator that is grown on a sheet may meet it quite differently, and its screening of the sheet's gap isn't included.", "A stack has a gap if r²SCAN gives it over 0.3 eV at its one k-point. The others are averaged in, and the mean is unsound if they are the majority.", "By our own rule, a cell is partly crystallised if its cations' strongest Bragg peak is over half a perfect crystal's. Glassy ones have 0.15 to 0.4 of it, and some lie between.", "The hybrid's gaps of these glasses can miss those of real films by about 2 eV either way. Silica's is 9.9 eV against a measured 8.9 (Afanas'ev and Stesmans, 2000).", "The quick quench leaves defects in some films, such as molecules of water, or silicon with under four anions."], "this_stack": {"electron_barrier_ev": 2.407, "hole_barrier_ev": -0.37, "r2scan_gap_at_one_k_point_ev": 0.496}, "mean_of_all_stacks": {"electron_barrier_ev": 2.386, "hole_barrier_ev": -0.349, "percent_with_a_gap": 56.25}, "partly_crystallised": false, "strongest_bragg_peak_of_the_cations": 0.291, "closest_pair_across_without_hydrogen": {"atoms": "Se–Y", "angstrom": 2.98}, "hydrogens_on_no_anion": 0, "oxygens_with_two_or_more_hydrogens": 0, "quench_ps": 14.7, "structure_from_learned_potential": {"lattice_angstrom": [[11.424, 0.0, 0.0], [-5.712, 9.894, 0.0], [0.0, 0.0, 25.055]], "sites_fractional": [["W", 0.209, 0.6723, 0.0688], ["Se", 0.8749, 0.3402, 0.0013], ["Se", 0.8763, 0.3354, 0.1344], ["W", 0.3749, 0.0052, 0.0681], ["Se", 0.041, 0.6704, 0.003], ["Se", 0.0428, 0.6733, 0.1361], ["W", 0.2115, 0.1712, 0.067], ["Se", 0.8743, 0.8366, 0.0034], ["Se", 0.8761, 0.8415, 0.1352], ["W", 0.3751, 0.5057, 0.0687], ["Se", 0.0411, 0.1711, 0.0019], ["Se", 0.0452, 0.1731, 0.1308], ["W", 0.5402, 0.8376, 0.0679], ["Se", 0.21, 0.5074, 0.0012], ["Se", 0.2072, 0.5046, 0.1346], ["W", 0.5393, 0.3354, 0.0695], ["Se", 0.2084, 0.0032, 0.001], ["Se", 0.2093, 0.0061, 0.1348], ["W", 0.7073, 0.6724, 0.0707], ["Se", 0.3772, 0.34, 0.002], ["Se", 0.3733, 0.3376, 0.1352], ["W", 0.8724, 0.0044, 0.0674], ["Se", 0.5432, 0.671, 0.0029], ["Se", 0.5401, 0.6726, 0.136], ["W", 0.7084, 0.1722, 0.0676], ["Se", 0.3741, 0.8381, 0.0016], ["Se", 0.3751, 0.8388, 0.1349], ["W", 0.8774, 0.504, 0.0703], ["Se", 0.5413, 0.1722, 0.0015], ["Se", 0.542, 0.1701, 0.1352], ["W", 0.0433, 0.8395, 0.0688], ["Se", 0.7092, 0.5037, 0.0064], ["Se", 0.7071, 0.5029, 0.1361], ["W", 0.0423, 0.3408, 0.0669], ["Se", 0.7066, 0.0047, 0.0008], ["Se", 0.7058, 0.0042, 0.1333], ["O", 0.9567, 0.4358, 0.4685], ["Y", 0.3558, 0.4722, 0.3448], ["Y", 0.7541, 0.1155, 0.7825], ["Y", 0.3492, 0.946, 0.4585], ["Y", 0.0212, 0.7559, 0.269], ["Y", 0.3996, 0.4321, 0.8735], ["Y", 0.2403, 0.5495, 0.6337], ["Y", 0.3172, 0.6069, 0.7851], ["O", 0.0374, 0.5457, 0.5964], ["Y", 0.4033, 0.9508, 0.8198], ["O", 0.2586, 0.1696, 0.2722], ["O", 0.7256, 0.4197, 0.4239], ["Y", 0.6079, 0.2659, 0.7189], ["O", 0.3685, 0.8172, 0.7548], ["N", 0.3963, 0.6698, 0.3773], ["O", 0.6639, 0.921, 0.3052], ["Y", 0.8163, 0.802, 0.4877], ["O", 0.1003, 0.3153, 0.6065], ["O", 0.6306, 0.083, 0.7106], ["N", 0.3597, 0.281, 0.5469], ["N", 0.5528, 0.1596, 0.4876], ["O", 0.8961, 0.0527, 0.8368], ["Y", 0.3174, 0.1716, 0.7644], ["O", 0.5769, 0.0436, 0.5927], ["O", 0.9927, 0.6332, 0.7696], ["Y", 0.7112, 0.4628, 0.2813], ["N", 0.8688, 0.7262, 0.5621], ["O", 0.594, 0.62, 0.5006], ["Y", 0.9987, 0.111, 0.5455], ["Y", 0.7503, 0.8093, 0.6159], ["N", 0.485, 0.8556, 0.4802], ["Y", 0.4933, 0.4906, 0.7145], ["O", 0.8076, 0.6776, 0.2518], ["Y", 0.0105, 0.9113, 0.8142], ["O", 0.5981, 0.4782, 0.8881], ["Y", 0.1776, 0.7722, 0.7155], ["Y", 0.7398, 0.1402, 0.2831], ["O", 0.6928, 0.6002, 0.6583], ["O", 0.0342, 0.9949, 0.4783], ["O", 0.1053, 0.1066, 0.7687], ["O", 0.7896, 0.3128, 0.7895], ["O", 0.8423, 0.2351, 0.5498], ["Y", 0.3569, 0.0861, 0.3271], ["O", 0.0898, 0.5044, 0.3694], ["O", 0.1821, 0.8909, 0.3228], ["O", 0.191, 0.2458, 0.8853], ["Y", 0.9773, 0.0547, 0.6969], ["N", 0.3275, 0.3932, 0.7872], ["Y", 0.5228, 0.8559, 0.6899], ["Y", 0.6347, 0.5526, 0.413], ["O", 0.9525, 0.2243, 0.7361], ["O", 0.8839, 0.7152, 0.4241], ["O", 0.2936, 0.9403, 0.5464], ["Y", 0.9673, 0.4296, 0.738], ["N", 0.5293, 0.6951, 0.7417], ["Y", 0.7508, 0.3513, 0.5045], ["N", 0.4944, 0.1733, 0.8048], ["N", 0.8912, 0.0998, 0.235], ["O", 0.3834, 0.4721, 0.6387], ["O", 0.1898, 0.3909, 0.2721], ["O", 0.694, 0.776, 0.4036], ["O", 0.4416, 0.9714, 0.3739], ["O", 0.0198, 0.789, 0.88], ["O", 0.8848, 0.8691, 0.7388], ["Y", 0.8541, 0.553, 0.616], ["Y", 0.0501, 0.6204, 0.8541], ["Y", 0.5854, 0.8872, 0.3873], ["N", 0.4154, 0.2473, 0.6847], ["N", 0.7525, 0.1236, 0.4198], ["Y", 0.9862, 0.288, 0.4101], ["O", 0.6532, 0.4608, 0.7607], ["Y", 0.77, 0.1668, 0.6344], ["Y", 0.8241, 0.6604, 0.7352], ["N", 0.0627, 0.0332, 0.6174], ["Y", 0.6177, 0.1999, 0.4003], ["O", 0.6, 0.9532, 0.8272], ["O", 0.5395, 0.758, 0.6128], ["O", 0.1561, 0.2529, 0.377], ["Y", 0.2574, 0.2507, 0.6248], ["O", 0.6589, 0.3893, 0.5727], ["O", 0.0957, 0.2791, 0.4851], ["Y", 0.2604, 0.2416, 0.4577], ["O", 0.794, 0.7295, 0.8264], ["Y", 0.4631, 0.1572, 0.5664], ["N", 0.4477, 0.6456, 0.8645], ["Y", 0.0569, 0.1495, 0.3013], ["O", 0.1522, 0.6665, 0.2683], ["Y", 0.8067, 0.6537, 0.9035], ["Y", 0.4107, 0.8244, 0.5679], ["O", 0.3136, 0.7814, 0.6469], ["Y", 0.9583, 0.5762, 0.4095], ["Y", 0.5341, 0.492, 0.5722], ["Y", 0.7357, 0.7738, 0.3116], ["O", 0.2868, 0.5965, 0.5414], ["O", 0.9089, 0.5718, 0.3223], ["O", 0.2895, 0.0892, 0.4097], ["Y", 0.2525, 0.7334, 0.3487], ["O", 0.4077, 0.4405, 0.4273], ["O", 0.8527, 0.5005, 0.8863], ["O", 0.274, 0.7488, 0.865], ["O", 0.0975, 0.4636, 0.8162], ["O", 0.9992, 0.7359, 0.6659], ["O", 0.8149, 0.3488, 0.2512], ["O", 0.2079, 0.9342, 0.7784], ["O", 0.7913, 0.9463, 0.541], ["Y", 0.6635, 0.365, 0.839], ["O", 0.5802, 0.218, 0.3134], ["O", 0.1757, 0.563, 0.7131], ["Y", 0.6371, 0.784, 0.8154], ["O", 0.8059, 0.3659, 0.6729], ["Y", 0.0812, 0.8602, 0.5884], ["Y", 0.6778, 0.0444, 0.5046], ["Y", 0.0641, 0.9093, 0.3987], ["O", 0.9609, 0.927, 0.3245], ["O", 0.158, 0.7756, 0.4213], ["Y", 0.0668, 0.4258, 0.5369], ["Y", 0.414, 0.6315, 0.4675], ["O", 0.9299, 0.2422, 0.3245], ["N", 0.5793, 0.5312, 0.3279], ["O", 0.7779, 0.9876, 0.6614], ["Y", 0.1007, 0.2718, 0.8093], ["Y", 0.0171, 0.4531, 0.2862], ["H", 0.2978, 0.2238, 0.2408], ["H", 0.9307, 0.1751, 0.2073], ["H", 0.2282, 0.4142, 0.2367], ["H", 0.8566, 0.0131, 0.2137], ["H", 0.4708, 0.6921, 0.9011], ["H", 0.8662, 0.0482, 0.8732], ["H", 0.1457, 0.2021, 0.918], ["H", 0.3324, 0.7138, 0.8771]]}, "structure_after_r2scan": {"lattice_angstrom": [[11.424, 0.0, 0.0], [-5.712, 9.894, 0.0], [0.0, 0.0, 25.055]], "sites_fractional": [["W", 0.2334, 0.6406, 0.0678], ["Se", 0.9002, 0.3078, 0.0007], ["Se", 0.9006, 0.3074, 0.1345], ["W", 0.4001, 0.9726, 0.068], ["Se", 0.066, 0.6397, 0.0012], ["Se", 0.067, 0.6396, 0.1353], ["W", 0.2349, 0.1387, 0.0678], ["Se", 0.9007, 0.808, 0.0041], ["Se", 0.9012, 0.8079, 0.1358], ["W", 0.4007, 0.4731, 0.0679], ["Se", 0.0653, 0.1375, 0.0026], ["Se", 0.0696, 0.1404, 0.1337], ["W", 0.5648, 0.8052, 0.0674], ["Se", 0.234, 0.4741, 0.001], ["Se", 0.2334, 0.4734, 0.1341], ["W", 0.5664, 0.3065, 0.0689], ["Se", 0.2335, 0.9718, 0.0008], ["Se", 0.2346, 0.973, 0.1353], ["W", 0.7328, 0.6393, 0.07], ["Se", 0.4006, 0.3058, 0.0013], ["Se", 0.3995, 0.3065, 0.1351], ["W", 0.898, 0.9732, 0.0689], ["Se", 0.5684, 0.64, 0.0016], ["Se", 0.5655, 0.6399, 0.1355], ["W", 0.7338, 0.1408, 0.0678], ["Se", 0.3992, 0.8064, 0.0007], ["Se", 0.3995, 0.8058, 0.1349], ["W", 0.9004, 0.4734, 0.0686], ["Se", 0.5666, 0.1406, 0.0014], ["Se", 0.5672, 0.1393, 0.1352], ["W", 0.0683, 0.8066, 0.0684], ["Se", 0.7332, 0.4722, 0.0033], ["Se", 0.7334, 0.4727, 0.1364], ["W", 0.0666, 0.307, 0.0675], ["Se", 0.7327, 0.9733, 0.0009], ["Se", 0.7283, 0.9709, 0.1337], ["O", 0.9492, 0.4436, 0.4686], ["Y", 0.3492, 0.4827, 0.346], ["Y", 0.7482, 0.123, 0.781], ["Y", 0.3424, 0.9552, 0.4586], ["Y", 0.0099, 0.7656, 0.2729], ["Y", 0.3946, 0.4404, 0.8718], ["Y", 0.2327, 0.5583, 0.6334], ["Y", 0.3109, 0.6166, 0.7845], ["O", 0.0295, 0.5537, 0.5966], ["Y", 0.3979, 0.9605, 0.8198], ["O", 0.2463, 0.1708, 0.2709], ["O", 0.718, 0.4287, 0.4234], ["Y", 0.5995, 0.2732, 0.7178], ["O", 0.3608, 0.8254, 0.7551], ["N", 0.3906, 0.6807, 0.3771], ["O", 0.6632, 0.9338, 0.3049], ["Y", 0.8108, 0.811, 0.4882], ["O", 0.0923, 0.324, 0.6067], ["O", 0.623, 0.0917, 0.7108], ["N", 0.351, 0.29, 0.547], ["N", 0.5457, 0.1671, 0.4874], ["O", 0.8893, 0.0597, 0.8382], ["Y", 0.3079, 0.1776, 0.7642], ["O", 0.5691, 0.0523, 0.5934], ["O", 0.9844, 0.6425, 0.7697], ["Y", 0.7038, 0.4691, 0.2831], ["N", 0.8637, 0.7369, 0.5623], ["O", 0.5884, 0.6292, 0.5009], ["Y", 0.993, 0.1203, 0.5454], ["Y", 0.7409, 0.8182, 0.6155], ["N", 0.4783, 0.8651, 0.4801], ["Y", 0.4861, 0.499, 0.7137], ["O", 0.7975, 0.6822, 0.2504], ["Y", 0.0018, 0.9174, 0.8143], ["O", 0.5889, 0.4762, 0.8921], ["Y", 0.1702, 0.7801, 0.7153], ["Y", 0.7355, 0.1518, 0.2835], ["O", 0.6835, 0.6086, 0.657], ["O", 0.0288, 0.0053, 0.478], ["O", 0.0957, 0.1139, 0.7703], ["O", 0.7814, 0.3186, 0.7885], ["O", 0.8344, 0.2438, 0.5498], ["Y", 0.3516, 0.0955, 0.3274], ["O", 0.0822, 0.5151, 0.3693], ["O", 0.177, 0.9014, 0.3238], ["O", 0.1841, 0.2717, 0.8887], ["Y", 0.9699, 0.064, 0.6972], ["N", 0.3202, 0.4017, 0.7874], ["Y", 0.5145, 0.8662, 0.6892], ["Y", 0.6267, 0.562, 0.4136], ["O", 0.9473, 0.2348, 0.7364], ["O", 0.8775, 0.7258, 0.4235], ["O", 0.2864, 0.9496, 0.5461], ["Y", 0.9594, 0.4386, 0.7374], ["N", 0.5229, 0.7038, 0.7417], ["Y", 0.7434, 0.359, 0.5043], ["N", 0.4848, 0.1829, 0.8048], ["N", 0.8878, 0.1102, 0.2331], ["O", 0.3752, 0.4804, 0.639], ["O", 0.1825, 0.3983, 0.2728], ["O", 0.6877, 0.7854, 0.4027], ["O", 0.4361, 0.982, 0.3739], ["O", 0.0096, 0.7965, 0.8824], ["O", 0.8753, 0.8776, 0.7398], ["Y", 0.8454, 0.5606, 0.615], ["Y", 0.0452, 0.6316, 0.8527], ["Y", 0.5791, 0.8967, 0.3872], ["N", 0.4052, 0.2534, 0.6848], ["N", 0.7463, 0.1343, 0.4201], ["Y", 0.9798, 0.298, 0.4103], ["O", 0.6466, 0.4695, 0.7592], ["Y", 0.7634, 0.1767, 0.6339], ["Y", 0.817, 0.6695, 0.7334], ["N", 0.0566, 0.0424, 0.6181], ["Y", 0.6103, 0.2082, 0.4005], ["O", 0.5946, 0.9621, 0.8272], ["O", 0.5306, 0.7679, 0.613], ["O", 0.1467, 0.2587, 0.3774], ["Y", 0.2497, 0.2589, 0.6247], ["O", 0.6506, 0.3971, 0.572], ["O", 0.0882, 0.2881, 0.4852], ["Y", 0.2528, 0.25, 0.4582], ["O", 0.7842, 0.7304, 0.8257], ["Y", 0.4549, 0.1654, 0.5658], ["N", 0.445, 0.6548, 0.8644], ["Y", 0.0496, 0.157, 0.3027], ["O", 0.1436, 0.6776, 0.2675], ["Y", 0.7953, 0.6559, 0.9021], ["Y", 0.4019, 0.8337, 0.5678], ["O", 0.3046, 0.7909, 0.6469], ["Y", 0.9505, 0.5852, 0.4105], ["Y", 0.525, 0.4993, 0.5723], ["Y", 0.7267, 0.7806, 0.3124], ["O", 0.2805, 0.6051, 0.5417], ["O", 0.9013, 0.5804, 0.3229], ["O", 0.2843, 0.0999, 0.4093], ["Y", 0.2454, 0.743, 0.3492], ["O", 0.3993, 0.4505, 0.4277], ["O", 0.848, 0.5077, 0.8853], ["O", 0.269, 0.7601, 0.8668], ["O", 0.0914, 0.4754, 0.8157], ["O", 0.9893, 0.7417, 0.6665], ["O", 0.8126, 0.3595, 0.248], ["O", 0.1988, 0.9403, 0.7798], ["O", 0.7853, 0.9559, 0.5411], ["Y", 0.6566, 0.3742, 0.8362], ["O", 0.5776, 0.2269, 0.3121], ["O", 0.169, 0.5729, 0.7132], ["Y", 0.6326, 0.7939, 0.8142], ["O", 0.7982, 0.3746, 0.6725], ["Y", 0.0745, 0.8685, 0.5893], ["Y", 0.6711, 0.0527, 0.5047], ["Y", 0.0588, 0.9196, 0.3993], ["O", 0.9541, 0.9304, 0.3225], ["O", 0.1506, 0.7854, 0.4212], ["Y", 0.0594, 0.4342, 0.537], ["Y", 0.4084, 0.642, 0.4679], ["O", 0.9244, 0.2534, 0.3242], ["N", 0.5711, 0.5376, 0.328], ["O", 0.7697, 0.9962, 0.6626], ["Y", 0.0931, 0.2819, 0.8097], ["Y", 0.012, 0.464, 0.2864], ["H", 0.2967, 0.2436, 0.2463], ["H", 0.9416, 0.178, 0.204], ["H", 0.2258, 0.4264, 0.2385], ["H", 0.8596, 0.0176, 0.2175], ["H", 0.4695, 0.7093, 0.8992], ["H", 0.8504, 0.0523, 0.8732], ["H", 0.1346, 0.2119, 0.9176], ["H", 0.3277, 0.724, 0.8772]]}, "definitions": "The barrier for holes is the channel's valence edge less the insulator's, and that for electrons is the insulator's conduction edge less the channel's. By our own rule, the glass's valence edge passes over one filled level for every 20 anions, which in oxides usually puts it 0.2 to 0.7 eV under the highest, and with nitrogen can put it further. Its conduction edge passes over up to as many empty levels that are spread over fewer than ten atoms.", "run_times": ["r²SCAN and HSE06 on the channel in our DFT code, 2 runs (3 to 12 atoms): 24 to 45 s each on 16 vCPUs (AMD EPYC, Intel Xeon).", "melt, quench and vibrations of the glass with PET-MAD, 6 runs (97 atoms): 2,168 to 2,797 s each on 4 vCPUs (AMD EPYC).", "r²SCAN relaxation of the glass in our DFT code, 6 runs (97 atoms): 116 to 589 s each on 16 vCPUs (AMD EPYC, Intel Xeon).", "levels of the glass in our DFT code, once with HSE06 and twice with dielectric-dependent PBE0, 6 runs (97 atoms): 223 to 347 s each on 16 vCPUs (AMD EPYC).", "melt and quench of the film with PET-MAD, 16 runs (130 atoms): 1,766 to 2,475 s each on 4 vCPUs (AMD EPYC).", "relaxation of the sheet on the film with PET-MAD and D3, 16 runs (166 atoms): 445 to 884 s each on 4 vCPUs (AMD EPYC).", "r²SCAN+rVV10 relaxation of the stack in our DFT code, 16 runs (166 atoms): 114 to 439 s each on 16 vCPUs (AMD EPYC, Intel Xeon)."]}